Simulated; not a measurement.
{"formula": "YAuGa", "space_group": "P-6m2", "property": "Bader charges", "method": {"name": "r²SCAN, with Bader's analysis of the density", "program": "our DFT code", "known_error": "In our tests on over 100 crystals, our DFT code's and VASP's mean charges of an element differed by 0.01 e in the median, and by about 0.3 e at most, in perchlorates, where our DFT code's match a calculation with all the electrons."}, "notes": ["Sites are numbered by element in the order of the structure's list, and are given only where an element's atoms differ by 0.05 e or more.", "A Bader charge is not an oxidation state: in a salt it's usually smaller, and in an alloy it also counts how the atoms share the space.", "Our own script averages the atoms' charges, and gives any maximum of the density on a bond between two like atoms of a non-metal or metalloid to those atoms.", "Electrons between the atoms, as in an electride, count as an atom's unless the density has a maximum there.", "The values leave out spin–orbit coupling."], "caution": "The crystal's structure or ground state is in some doubt; see the notes after the results.", "values": {"mean_charges_e": {"Y": 1.76, "Au": -1.47, "Ga": -0.29}, "charges_of_unlike_sites_e": {"Y1": 1.8, "Y2": 1.72}, "mean_basin_volumes_Å3": {"Y": 15.4, "Au": 27.4, "Ga": 19.4}}, "structure": {"cell": {"a": 4.497, "c": 7.106}, "sites": [["Y", "1a", 0, 0, 0], ["Y", "1b", 0, 0, 0.5], ["Au", "2h", "1/3", "2/3", 0.2399], ["Ga", "2i", "2/3", "1/3", 0.2817]], "relaxed_in": "r²SCAN", "starting_structure": "a calculated one from the Alexandria database"}, "ground_state": {"method": "r²SCAN", "program": "our DFT code", "energy_above_hull_meV_per_atom": 15, "magnetic_order": "none"}, "notes_on_the_results": {"notes": ["The remaining notes are on the crystal's structure and ground state.", "The crystal lies 15 meV per atom above another structure of this formula, one built by analogy with a form of CeAgGa, in space group Imm2."]}, "run_times": {"this_property": ["Our DFT code, r²SCAN single point with Bader charges (6 atoms, 847 k-points): 19 s on 4 vCPUs (Intel Xeon)."]}}